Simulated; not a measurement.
{"formula": "SrAg5Zn7", "space_group": "Imm2", "property": "Bader charges", "method": {"name": "r²SCAN, with Bader's analysis of the density", "program": "our DFT code", "known_error": "In our tests on over 100 crystals, our DFT code's and VASP's mean charges of an element differed by 0.01 e in the median, and by about 0.3 e at most, in perchlorates, where our DFT code's match a calculation with all the electrons."}, "notes": ["Sites are numbered by element in the order of the structure's list, and are given only where an element's atoms differ by 0.05 e or more.", "A Bader charge is not an oxidation state: in a salt it's usually smaller, and in an alloy it also counts how the atoms share the space.", "Our own script averages the atoms' charges, and gives any maximum of the density on a bond between two like atoms of a non-metal or metalloid to those atoms.", "Electrons between the atoms, as in an electride, count as an atom's unless the density has a maximum there."], "values": {"mean_charges_e": {"Sr": 1.4, "Ag": -0.38, "Zn": 0.07}, "charges_of_unlike_sites_e": {"Ag1": -0.33, "Ag2": -0.39}, "mean_basin_volumes_Å3": {"Sr": 18.9, "Ag": 19.6, "Zn": 16.3}}, "structure": {"cell": {"a": 5.484, "b": 9.277, "c": 9.093}, "sites": [["Sr", "2a", 0, 0, 0], ["Ag", "2b", 0, 0.5, 0.2871], ["Ag", "8e", 0.2491, 0.2573, 0.7491], ["Zn", "2a", 0, 0, 0.3612], ["Zn", "2a", 0, 0, 0.6396], ["Zn", "2b", 0, 0.5, 0.7425], ["Zn", "4d", 0, 0.2674, 0.4992], ["Zn", "4d", 0, 0.3602, 0.007]], "relaxed_in": "r²SCAN", "starting_structure": "a calculated one from the Alexandria database"}, "ground_state": {"method": "r²SCAN", "program": "our DFT code", "energy_above_hull_meV_per_atom": 99, "magnetic_order": "none"}, "run_times": {"this_property": ["Our DFT code, r²SCAN single point with Bader charges (13 atoms, 384 k-points): 27 s on 16 vCPUs (AMD EPYC)."]}}